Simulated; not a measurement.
{"formula": "Ca2Mn2O7", "space_group": "P-1", "property": "magnetocrystalline anisotropy and orbital moments", "method": {"name": "r²SCAN with spin–orbit coupling, in the projected form, by second variation, without the spins' canting", "program": "dft", "known_error": "Our tests hardly cover such a crystal, and so don't give its error. r²SCAN has no unique form for spins that can tilt. On 60 random magnets with small cells, in the DFT code but with older PAW data and coarser k-meshes, the spin–orbit part in its multicollinear form, which we trust less, differed from the projected form's by a median of 21%, and had the other sign for 6."}, "notes": ["These values belong to the calculated collinear order, which may well not be the real one, and another order would have others.", "The anisotropy is for 0 K, and includes the dipolar energy. We haven't tested the orbital moments against measurements.", "The remaining notes are on the crystal's structure and ground state.", "In our tests on oxides, the gap in r²SCAN with a U missed measured ones by 0.5 eV on average, and was about as often too wide as too narrow.", "r²SCAN+U can choose the wrong magnetic order, or give one to a crystal that really has none."], "caution": "Some of these results are doubtful; see the notes after them.", "structure": {"cell": {"a": 6.619, "b": 6.881, "c": 6.911, "alpha": 87.23, "beta": 63.37, "gamma": 84.01}, "sites": [["Ca", "2i", 0.2286, 0.4329, 0.23], ["Ca", "2i", 0.2464, 0.8479, 0.8325], ["Mn", "2i", 0.2284, 0.9355, 0.3568], ["Mn", "2i", 0.3034, 0.3406, 0.7352], ["O", "2i", 0.0384, 0.9121, 0.6318], ["O", "2i", 0.1463, 0.1951, 0.9372], ["O", "2i", 0.1619, 0.4459, 0.6029], ["O", "2i", 0.2447, 0.7753, 0.179], ["O", "2i", 0.3743, 0.5157, 0.8533], ["O", "2i", 0.3833, 0.1227, 0.2482], ["O", "2i", 0.4536, 0.7985, 0.4336]], "relaxed_in": "r²SCAN+U (U = 1.7 eV on Mn)", "starting_structure": "a guess, made by putting other elements into another crystal's structure, and relaxing or resizing it with learned potentials"}, "values": {"anisotropy_constant_MJ_per_m3": 0.069, "anisotropy_energy_meV_per_magnetic_atom": 0.03, "easy_axis": "[−0.34 0.43 1]", "hard_axis": "[1 −0.59 0.11]", "direction_is_clear_of_the_known_error": false, "orbital_moments_μB": {"spins along [−0.34 0.43 1]": {"Mn1": -0.019, "Mn2": -0.02, "O2": 0.003, "O3": 0.003, "O4": -0.002, "O6": 0.005, "O7": 0.002}, "spins along [0.91 1 −0.68]": {"Mn1": -0.018, "Mn2": -0.021, "O2": -0.002, "O3": 0.004, "O4": 0.005, "O6": -0.003, "O7": 0.003}}}, "ground_state": {"method": "r²SCAN+U", "program": "dft", "energy_above_hull_meV_per_atom": 104, "magnetic_order": "antiferromagnetic", "kind_of_order_is_decided_in_this_method": false}, "notes_on_the_results": {"notes": ["In the calculated order, spins are opposed in all of the Mn1–Mn1 pairs at 2.84 Å and in none of the Mn1–Mn2 pairs at 3.28 Å. An element's sites are numbered as they come in the structure. The real crystal's pattern can be another.", "These values may be far off, even in sign, since it is an insulator whose Mn has 2 of one spin's d orbitals, and none of the other's, over 80% full.", "Spin–orbit coupling is added to the collinear state by second variation. In r²SCAN the spin moments within atomic spheres are Mn1 ±1.52, Mn2 ±1.46, O1 ±0.05, O2 ±0.05, O3 ±0.06, O4 ±0.07, O5 ±0.05, O6 ±0.04, O7 ±0.03 μB. This calculation leaves out the U, so its moments and gap differ from the ground state's. Without spin–orbit coupling, and on a rough k-mesh, the gap is about 1.5 eV.", "The easiest direction comes out as [−0.34 0.43 1]. Spins along [0.91 1 −0.68] cost 0.0302 meV per magnetic atom more, and along [1 −0.59 0.11], the hardest, 0.1297. The barrier between the first two is K = 0.069 MJ/m³. K is less than semilocal functionals usually miss by in an insulator, so which direction is easier isn't settled.", "In meV per magnetic atom, the energy along [0.91 1 −0.68] less that along [−0.34 0.43 1] is made of +0.0327 from spin–orbit coupling in second variation and −0.0024 from the dipolar fields between the atoms (without a sample's shape). Half the change in each element's spin–orbit energy is Ca −0.0001, Mn +0.0345, O −0.0017. That splits what two elements cause together equally between them, and would add up to the first part if second order were exact.", "Orbital moments are means over a site's atoms, projected on orthogonalised (Löwdin) atomic orbitals, in second variation, and positive where parallel to the atom's spin.", "The dipolar part is summed over the spin density of the run without spin–orbit coupling. It leaves out each atom's field on itself, taking an atom to be all the points that lie nearest to it. With touching spheres as the atoms, it would be −0.0020 meV per magnetic atom, in place of −0.0024.", "In its projected form, r²SCAN sees the spin density only along the direction that is being tested, so a tilt of the spins away from that direction has no exchange field. Symmetry lets the spins cant when they lie along some of these directions. The projected form leaves out the energy of that canting, which can exceed the whole anisotropy, and reverse its sign. Second variation in the multicollinear form, which includes canting but can also give an ion a false anisotropy, above all one of spin ½, would make the whole energy along [0.91 1 −0.68] less that along [−0.34 0.43 1] +0.0296 meV per magnetic atom, in place of +0.0302.", "The finest k-mesh has 384 points, with a smearing of 0.05 eV. The directions are compared by their free energies at that smearing. The PAW data and the cutoff, of 594 eV, are the defaults of the DFT code.", "The remaining notes are on the crystal's structure and ground state.", "The magnetic order is undecided, since the lowest states are too close to rank with confidence.", "The gap depends on the order: in r²SCAN+U and on the same k-points, another state, with a net moment of 4.0 μB per formula unit, has a gap that is 0.38 eV narrower."]}, "run_times": {"this_property": ["r²SCAN single point (22 atoms, 48 k-points, spin-polarised): 1.9 min on 8 vCPUs (Intel Xeon).", "NumPy and SciPy, dipolar sum over the spin density: 27 s on 8 vCPUs (Intel Xeon).", "r²SCAN single point with force-theorem magnetic anisotropy, continued from the converged state, 2 runs (22 atoms, 48 k-points, 384-point k-mesh for the non-self-consistent bands, spin-polarised): 18 to 26 min each on 8 vCPUs (Intel Xeon).", "Together these used 6.2 vCPU-hours."]}}